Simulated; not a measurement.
{"formula": "Sr2CoHfO6", "space_group": "P4/mmm", "property": "magnetic ground state among collinear orders", "method": {"name": "r²SCAN+U (U = 2.3 eV on Co)", "program": "dft", "known_error": "On oxides and halides with a U in our tests, it told rightly whether a magnet has a net moment or is an antiferromagnet in 158 of 184, missed measured ordered moments by 0.3 μB on average, and gave an order to 10 of 11 that really have none. Its competing phases and elements may have used any of our builds. Put on one zero, their energies agreed within 0.13 meV per atom in nine of ten, but about one magnetic run in fifty ended in another state."}, "notes": ["The moments are spins alone, and a site's is that within a sphere whose radius is about 0.4 of its atom's shortest bond.", "A label such as O2 counts that element's sites, in the structure's order.", "The values with spin–orbit coupling rest on a further run, with no atom moved and the spins started along c. All the others leave it out.", "The polarisation is averaged over about 0.1 eV."], "caution": "Some of these results are doubtful; see the notes after them.", "values": {"magnetic_order": "ferromagnetic", "kind_of_order_is_decided_in_this_method": true, "net_moment_μB_per_formula_unit": 3.0, "magnetisation_T": 0.28, "site_moments_μB": {"Co": 2.49, "O2": -0.03, "O3": 0.12}, "spin_polarisation_at_fermi_level_percent": 100, "whole_band_gap_of_the_insulating_spin_eV": 0.93, "with_spin_orbit": {"sizes_of_spin_moments_μB": {"Co": 2.49}, "net_spin_moment_μB_per_formula_unit": 3.0}, "without_it_on_the_same_k_points": {"sizes_of_spin_moments_μB": {"Co": 2.49}, "net_spin_moment_μB_per_formula_unit": 3.0}, "list_of_orders": [{"order": "parallel spins", "energy_meV_per_magnetic_atom": 0}, {"order": "spins opposed in none of the Co–Co pairs at 4.05 Å and half at 7.74 Å", "energy_meV_per_magnetic_atom": 9.2}, {"order": "spins opposed in none of the Co–Co pairs at 4.05 Å and all at 7.74 Å", "energy_meV_per_magnetic_atom": 18.9}, {"order": "spins opposed in half of the Co–Co pairs at 4.05 Å and none at 7.74 Å", "energy_meV_per_magnetic_atom": 58}, {"order": "spins opposed in all of the Co–Co pairs at 4.05 Å and none at 7.74 Å", "energy_meV_per_magnetic_atom": 152}]}, "structure": {"cell": {"a": 4.053, "c": 7.739}, "sites": [["Sr", "2g", 0, 0, 0.2263], ["Co", "1c", 0.5, 0.5, 0], ["Hf", "1d", 0.5, 0.5, 0.5], ["O", "2e", 0, 0.5, 0.5], ["O", "2f", 0, 0.5, 0], ["O", "2h", 0.5, 0.5, 0.2326]], "relaxed_in": "r²SCAN+U (U = 2.3 eV on Co)", "starting_structure": "a calculated one from the Alexandria database"}, "ground_state": {"method": "r²SCAN+U", "program": "dft", "energy_above_hull_meV_per_atom": 73}, "notes_on_the_results": {"notes": ["By their coarse meshes of k-points, the list's energies can be several meV off.", "Another structure of this formula, one from the Materials Project in space group Fm-3m, lies 32 meV per atom below the crystal.", "The pairs that O bridges at over 140° are Co–O–Co at 4.05 Å (180°).", "This is the lowest state found from eight collinear starts. The list's distances and energies, per Co, are from rougher runs with fewer k-points, on the structure relaxed from parallel spins. With the two compared states relaxed and with the full k-points, the best other state of short period (spins opposed in none of the pairs at 4.05 Å and all at 7.74 Å) lies 8.3 meV per Co higher. An order that turns over less often, as with two layers up and two down, or unevenly, as with one spin in four, lies closer to parallel spins, at +6.6 meV per Co with the full k-points, but isn't counted as the best other state. The list leaves out further states, from +69 up.", "The Co ions lie on a symmetry axis and, by a rough count from the net moment, may have their d level partly filled, and no run started from a Jahn–Teller distortion that alternates from ion to ion. So r²SCAN+U could have missed a gap that needs such a distortion, or an order of the orbitals or charges.", "The electrons with a U may settle in several states, and this is the lowest that a search found in this cell.", "It is a half-metal, with its gap in the minority spin.", "The crystal comes out as a metal with its U, which suits insulators: a U favours moments, and an order of charges or orbitals that would open a gap can be missed."]}}